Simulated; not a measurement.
{"formula": "Cs2LiBiBr6", "space_group": "Fm-3m", "property": "relaxed structure and formation energy", "method": {"name": "r²SCAN+rVV10", "program": "dft"}, "notes": ["A learned potential took the relaxation's first steps, and DFT finished it. No distortion of lower symmetry was looked for, except any that an order of spins or orbitals brings, so the crystal may be unstable against one.", "The values with spin–orbit coupling rest on a further run, with no atom moved. All the others leave it out. In our tests on four compounds of Pb, formation energies lay 0.12 eV per atom below measured enthalpies on average without the coupling, and 0.03 below with it.", "The hull is built from a list of measured and predicted phases of these elements, in the same method. Most of those were relaxed by a learned potential and then loosely by DFT, which in a few left the potential's cell as it was.", "Without spin–orbit coupling, which lowers free atoms of Tl, Pb, Bi and Po, the cohesive energy is too high.", "The formation energy is relative to bcc Cs, bcc Li, rhombohedral Bi and solid Br₂.", "Our list of phases has no other structure of this formula, so none was compared.", "The relaxed crystal is itself among the listed phases, one from the Materials Project.", "Without spin–orbit coupling, the gap in r²SCAN+rVV10 of a compound of Pb, Bi or Po can be far wider than the real one, as it is in PbTe and Bi₂Te₃.", "With spin–orbit coupling a gap in r²SCAN+rVV10 is usually too narrow, so it needn't be nearer the real one than the gap without."], "structure": {"cell": {"a": 11.069}, "sites": [["Cs", "8c", 0.25, 0.25, 0.25], ["Li", "4a", 0, 0, 0], ["Bi", "4b", 0.5, 0.5, 0.5], ["Br", "24e", 0.2437, 0, 0]], "relaxed_in": "r²SCAN+rVV10", "before_relaxation": {"source": "a calculated one from the Materials Project", "space_group": "Fm-3m", "cell": {"a": 11.346}, "sites": [["Cs", "8c", 0.25, 0.25, 0.25], ["Li", "4a", 0, 0, 0], ["Bi", "4b", 0.5, 0.5, 0.5], ["Br", "24e", 0.2464, 0, 0]]}}, "values": {"formation_energy_eV_per_atom": -1.556, "energy_above_hull_meV_per_atom": 1, "cohesive_energy_eV_per_atom": 3.02, "band_gap_eV": 3.31, "gap_is_direct": false, "least_direct_gap_eV": 3.7, "density_g_per_cm3": 4.71, "volume_Å3_per_atom": 33.9, "magnetic_order": "none", "formation_energy_with_spin_orbit_eV_per_atom": -1.516, "band_gap_with_spin_orbit_eV": 2.37, "least_direct_gap_with_spin_orbit_eV": 2.59, "dimensions_of_bonding": 3, "is_polar": false, "nearest_neighbours_Å": {"Li–Br": 2.7, "Bi–Br": 2.84, "Cs–Br": 3.91}, "neighbours": {"Cs": "12 Br at 3.91 Å [CsBr₁₂ cuboctahedron]", "Li": "6 Br at 2.70 Å [LiBr₆ octahedron]", "Bi": "6 Br at 2.84 Å [BiBr₆ octahedron]", "Br": "1 Li at 2.70 Å, 1 Bi at 2.84 Å and 4 Cs at 3.91 Å"}, "lowest_mixture_of_other_formulas": [{"formula": "Cs3Bi2Br9", "space_group": "P6_3/mmc", "share_of_atoms": 0.467, "formation_energy_eV_per_atom": -1.427, "structure_is_by_analogy": true}, {"formula": "Cs3BiBr6", "space_group": "P4_2/m", "share_of_atoms": 0.333, "formation_energy_eV_per_atom": -1.632, "structure_is_from": "OQMD"}, {"formula": "LiBr", "space_group": "Fm-3m", "share_of_atoms": 0.2, "formation_energy_eV_per_atom": -1.736, "structure_is_from": "the Materials Project"}], "energy_above_that_mixture_meV_per_atom": 1}, "notes_on_the_results": {"notes": ["Through its 6 Br, Li shares corners with 6 Bi. Through its 6 Br, Bi shares corners with 6 Li. That count leaves out Cs.", "The Cs₃Bi₂Br₉ in the mixture lies 4 meV per atom below a measured form, which is in space group P-3m1 (COD 2106376).", "No moments survive from a start with parallel spins.", "The band gap is indirect, from X to L. The least direct gap lies at L."], "on_the_method": {"known_error": "On compounds with a large volume per atom in our tests, it missed measured formation enthalpies by 0.06 eV per atom and volumes by 1.7% on average. Its competing phases and elements may have used any of our builds. Put on one zero, their energies agreed within 0.13 meV per atom in nine of ten, but about one magnetic run in fifty ended in another state."}}, "run_times": {"relaxation_and_ground_state": ["r²SCAN+rVV10 single point, 3 runs (10 atoms): from 6 s (16 k-points) to 12 s (5×5×5 k-mesh) on 4 vCPUs, summing to 25 s.", "r²SCAN+rVV10 relaxation (10 atoms, 3×3×3 k-mesh, 4 steps): 12 s on 4 vCPUs (AMD EPYC).", "r²SCAN+rVV10 single point with band energies, 2 runs (10 atoms, 3×3×3 k-mesh): 11 s (bands at 22 k-points) and 12 s (bands at 13 k-points) on 4 vCPUs (Intel Xeon).", "r²SCAN+rVV10+SOC single point with band energies, 2 runs (10 atoms, 16 k-points): 4 s (with a search for the band edges over many further k-points) and 6 s (bands at 7 k-points) on 16 vCPUs (AMD EPYC).", "Together these used 6.7 vCPU-minutes."]}}